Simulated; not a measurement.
{"film": "amorphous In–Ga oxide (In:Ga = 1:1)", "defect": "one H in an oxygen vacancy", "method": "Plane-wave PAW DFT in VASP 6.6.1, with the potentials In_d, Ga_d_GW, Zn, O and H, at 450 eV, in a periodic amorphous cell of about 72 metal atoms, made self-consistent at the one k-point (¼, ¼, ¼). Each run begins with a rough one in PBEsol, which in a charged cell gives a BRMIX warning, as it starts from neutral atoms. Every run is a single point at a structure that r²SCAN relaxed in our DFT code, in a cell that a learned potential had quenched. A defect's structure is a minimum from a search about one site. It needn't be the lowest there, nor its charge the stable one. The cell has one defect for about 100 O, and a uniform background cancels any charge. Its O are matched to the perfect film's by the least movement, which also names any vacant site, and a distance from the defect is from the nearest of that site and its H. r²SCAN and LAK are meta-GGAs, and HSE06 is a screened hybrid. A shift is a core electron's binding energy, as XPS sees it, less its element's mean in the perfect cell. An initial-state shift has no hole, and is that of the depth of r²SCAN's 1s level, for the metals too. A shift with the hole comes from the cost in total energy of taking an electron from one atom's O 1s, In 3d, Ga 2p or Zn 2p shell and out of the cell, while the valence electrons relax, without spin, and the atoms and the other core electrons are held. That cost less the 1s level's depth is set against its mean over eight O, or two atoms of that metal, drawn at random from the perfect cell, and the difference is added to the initial-state shift. A defect's cell is aligned with the perfect one on the levels of the half of the atoms that lie furthest from the defect. The atoms described are any hydroxyl's O, the nearest metal to any H on metal and, where electrons are trapped, the nearby metal or pair of metals whose spheres gain most s electrons in r²SCAN. Beside an H, those must also match the metals that hold the electrons in our DFT code. If that leaves no O or no metal, the most changed one is added, which is that within 4 Å whose 1s level the defect moves most, up or down. In, Ga and Zn count as bonded to O within 2.65, 2.35 and 2.5 Å, and to H within 2.45, 2.2 and 2.25, and H to O within 1.3.", "film's_making": "The film is modelled by 8 cubic, periodic and stoichiometric cells of 180 atoms, with no surface and no hydrogen of their own. A learned potential cooled each from a melt, at 10 K/ps from 1,900 to 700 K, at no pressure. r²SCAN relaxed the cells to zero pressure, though a cube keeps a shear stress of about 1 GPa, and aged them: it put a vacancy (neutral, and +2) or a proton at each O, or a hydride beside each metal atom, relaxed, undid that and relaxed again, and kept any form that was over 0.04 eV lower with no O–O or metal–metal bond. A wider search can still find lower ones. A sputtered or ALD film isn't made so, and its structure may differ.", "known_errors": "An initial-state shift can have the wrong sign beside a defect: in our first 450 or so defects, r²SCAN's hole added 0.4 to 1.0 eV at a hydroxyl, and took 0.3 to 1.0 eV from a metal with trapped electrons, 0.2 ± 0.1 from a hydride's metal and 0.1 ± 0.2 from an O beside a vacancy. Beside a charged defect that was alone, with no free carriers, the shifts would be roughly 0.2 eV higher for each positive charge and lower for each negative one, which can be 100% of them, and that isn't added. The few drawn atoms leave the zero of the shifts with a hole unsure by about 0.04 eV, or 8% of a shift of 0.5 eV. In five defects' cells, a cutoff of 600 eV or four k-points moved r²SCAN's shifts by at most 0.01 eV, or 2% of their mean size. Between gases, such shifts were within about 5% of those of PySCF with all electrons, though each metal had only two or three gases. No larger cell was tried, and no second code has repeated a film.", "lab_check": "Against hydroxyls' measured O 1s shifts in eight crystalline hydroxides and oxyhydroxides, r²SCAN's were 14% (0.16 eV) off on average, mostly too small, which passes our bar of 25%. LAK's and HSE06's were 12% off. In amorphous InGaZnO₄, ZnGa₂O₄ and ZnAl₂O₄, seven separations of O 1s from a metal's line, less the same in that metal's own oxide, were 92% (0.23 eV) off in r²SCAN, which misses that bar, though the sources themselves scatter by 0.1 to 0.3 eV. The shifts of metal–metal bonds in GaSe and InSe had the right sign and were 33% too small, but are too few for a test. No shift at a vacancy or a hydride was checked.", "series": "XPS shifts: single H atoms in oxygen vacancies in amorphous In–Ga oxide (In:Ga = 1:1)", "cell": {"name": "cell 6, site 76", "atoms_with_no_defect": "In36 Ga36 O108", "side_Å": 13.23, "film's_density_g/cm³": 6.02}, "charge": "+1", "hydrogen_is": "H on metal", "metals_about_the_vacant_site_in_the_perfect_film": "InGa2", "atoms_within_4_Å_of_the_defect_or_described_below,_by_their_numbers_in_this_cell,_xyz_in_Å": "the vacant site: 0.40 0.06 -0.25; H 179: 0.00 0.00 0.00; Ga 40: -0.17 1.15 1.17; In 27: -0.84 -1.31 -1.43; O 96: 0.48 2.39 -0.26; Ga 58: 1.00 1.70 -1.86; O 147: 0.06 0.19 -2.63; O 83: -0.07 -2.53 0.08; O 175: 0.10 -0.35 2.51; Ga 41: 0.61 -2.01 1.80; O 112: -1.94 1.26 1.73; O 148: -2.74 -0.89 -0.70; O 154: 3.50 0.29 -0.19; O 126: -2.12 1.82 -1.72; O 164: 0.88 2.30 2.22; Ga 53: 3.53 -1.45 0.37; O 106: 2.46 1.37 -2.82; O 131: 2.44 -2.23 1.65; Ga 36: -3.42 0.79 -0.97; In 5: -2.09 -0.43 3.02; O 115: 2.99 -2.44 -1.12; In 22: -1.20 3.56 -0.97; O 81: -2.55 -2.24 1.97; O 76: 0.06 3.05 -2.81", "atoms": [{"line": "O 1s of atom 96", "is": "the most changed O within 4 Å", "neighbours_(and_how_many_O_each_metal_has)": "Ga at 1.82 Å (4 O), Ga at 2.00 Å (4 O), In at 2.16 Å (6 O), In at 2.31 Å (6 O)", "from_the_defect_Å": 2.33, "in_the_perfect_film": "Ga at 1.90 Å (5 O), Ga at 2.00 Å (5 O), In at 2.08 Å (6 O), In at 2.20 Å (6 O)", "moved_from_there_Å": 0.19, "initial-state_shift_in_r²SCAN_eV": 0.78, "of_which_the_change_from_the_perfect_film_eV": 0.61, "shift_with_the_hole_eV": {"r²SCAN": 0.71, "LAK": 0.69, "HSE06": 0.74}}, {"line": "Ga 2p of atom 40", "is": "the nearest metal to an H on metal", "neighbours": "O at 1.86, 1.87, 2.00 and 2.03 Å; H at 1.65 Å; nearest metal In at 3.05 Å", "from_the_defect_Å": 1.65, "in_the_perfect_film": "O at 1.87, 1.88, 1.88, 2.00 and 2.05 Å; nearest metal Ga at 2.94 Å", "moved_from_there_Å": 0.07, "initial-state_shift_in_r²SCAN_eV": 0.35, "of_which_the_change_from_the_perfect_film_eV": 0.43, "shift_with_the_hole_eV": {"r²SCAN": 0.19, "LAK": 0.18, "HSE06": 0.21}}], "other_atoms_within_4_Å": {"columns": "the atom (and its neighbours), its distance from the defect in Å, its initial-state shift in r²SCAN, and the change in that from the perfect film, in eV", "rows": ["In 27 (4 O and 1 H, was 5 O) 2.12 0.76 0.53", "Ga 58 (4 O, was 5 O) 2.38 0.62 0.52", "O 147 (In3Ga) 2.41 0.78 0.60", "O 83 (InGa2) 2.53 0.47 0.28", "O 175 (In2Ga2) 2.54 0.82 0.14", "Ga 41 (4 O) 2.77 0.43 0.15", "O 112 (InGa2) 2.89 0.22 0.08", "O 148 (InGa2) 2.96 0.34 0.11", "O 154 (InGa2) 3.11 0.67 0.22", "O 126 (In2Ga) 3.28 -0.27 0.14", "O 164 (In2Ga) 3.31 0.00 0.20", "Ga 53 (4 O) 3.53 0.09 0.07", "O 106 (In2Ga) 3.55 0.19 0.28", "O 131 (InGa2) 3.61 0.36 0.07", "Ga 36 (4 O) 3.64 -0.43 0.06", "In 5 (5 O) 3.70 0.58 0.07", "O 115 (InGa2) 3.71 0.26 0.02", "In 22 (6 O) 3.88 0.23 0.24", "O 81 (InGa2) 3.93 0.12 0.07", "O 76 (In3Ga) 3.95 0.45 0.40"]}, "initial-state_shifts_in_r²SCAN_of_the_cell's_107_O": {"mean_change_from_the_perfect_film_of_the_14_within_4_Å_eV": 0.23, "greatest_eV": {"here": 1.18, "at_the_same_sites_in_the_perfect_film": 1.14}, "number_over_+0.8_eV": {"here": 3, "at_the_same_sites_in_the_perfect_film": 1}}, "rough_addition_to_the_shifts_beside_the_defect_if_it_were_alone,_with_no_background_or_free_carriers,_as_a_point_charge_in_the_film's_calculated_static_permittivity_eV": 0.2, "mean_seconds_for_one_hole_on_16_vCPUs,_with_the_last_two_starting_from_r²SCAN's_orbitals": {"the start in PBEsol": 187, "r²SCAN": 289, "LAK": 396, "HSE06": 2338}, "run_times": ["r²SCAN ground state, with core levels and field gradients, in VASP, 2 runs (180 atoms): 664 to 922 s each on 16 vCPUs (AMD EPYC).", "single points with a core hole in r²SCAN, then LAK, then HSE06, in VASP, 2 runs (180 atoms): 2,967 to 3,456 s each on 16 vCPUs (AMD EPYC).", "LAK ground state, with core levels and field gradients, in VASP (180 atoms): 1,099 s on 16 vCPUs (AMD EPYC).", "HSE06 ground state, with core levels and field gradients, in VASP (180 atoms): 2,555 s on 16 vCPUs (Intel Xeon)."]}